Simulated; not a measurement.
{"formula": "Ga2S3", "space_group": "Cc", "property": "relaxed structure and ground state", "method": {"name": "vdW-DF-cx", "program": "VASP 6.6.1", "in_general": "The crystal is relaxed with density functional theory in VASP, a plane-wave PAW code, using vdW-DF-cx, a nonlocal van der Waals functional, with spin. DFT starts from a learned potential's guess (PET-MAD or PET-OMat) where that lies near the starting structure, and from the starting structure too where the guess goes far. A few collinear magnetic orders are tried wherever a moment survives, and the relaxation keeps the starting symmetry unless such an order lowers it. All this is at 0 K, for perfectly ordered crystals, without zero-point energy, spin–orbit coupling or a Hubbard U. VASP gives the energies, forces and stresses, and our own optimiser moves the atoms and the cell, with the stress corrected for the finite cutoff."}, "structure": {"cell": {"a": 11.089, "b": 6.379, "c": 7.028, "beta": 121.02}, "sites": [["Ga", "4a", 0, 0.0675, 0], ["Ga", "4a", 0.1588, 0.4033, 0.4911], ["S", "4a", 0.0224, 0.419, 0.1061], ["S", "4a", 0.2083, 0.0836, 0.6334], ["S", "4a", 0.3616, 0.3989, 0.1133]], "relaxed_in": "vdW-DF-cx", "starting_structure": "a measured one from the Crystallography Open Database", "before_relaxation": {"space_group": "Cc", "cell": {"a": 11.107, "b": 6.395, "c": 7.021, "beta": 121.17}, "sites": [["Ga", "4a", 0, 0.0679, 0], ["Ga", "4a", 0.1581, 0.4023, 0.4905], ["S", "4a", 0.0262, 0.416, 0.1072], ["S", "4a", 0.2053, 0.0861, 0.6318], ["S", "4a", 0.3625, 0.4075, 0.1157]]}}, "values": {"volume_Å3_per_atom": 21.3, "density_g_per_cm3": 3.67, "formation_energy_eV_per_atom": -0.696, "band_gap_eV": 1.75, "least_direct_gap_eV": 1.75, "magnetic_order": "none"}, "measured": ["Measured at 294 K: a = 11.107 Å, b = 6.395 Å, c = 7.021 Å and β = 121.17° (Zeitschrift für Kristallographie - New Crystal Structures 216, 327, 2001; COD 8101056). The relaxed volume is 0.2% smaller. In the measured cell, the relaxed fractional coordinates put every atom within 0.06 Å of its measured place."], "notes_on_the_results": {"notes": ["Relaxed Ga₂S₃: space group Cc, 10 atoms in the primitive cell, 21.30 Å³ per atom, 3.67 g/cm³", "Neighbours: Ga1 has 4 S (1 at 2.22, 1 at 2.32 and 2 at 2.34 Å) [GaS₄ tetrahedron, angles 100 to 117°]. Ga2 has 4 S (1 at 2.21, 2 at 2.32 and 1 at 2.34 Å) [GaS₄ tetrahedron, angles 103 to 115°]. S1 has 3 Ga (1 at 2.32 and 2 at 2.34 Å). S2 has 2 Ga at 2.21 and 2.22 Å (104° apart). S3 has 3 Ga (2 at 2.32 and 1 at 2.34 Å). The shortest Ga–Ga distance is 3.50 Å.", "Formation energy: −0.696 eV per atom, from α-Ga (space group Cmce) and orthorhombic S₈ (space group Fddd).", "Magnetism: no moments survive from a start with parallel spins.", "Band gap (vdW-DF-cx): 1.75 eV, direct, at Γ."]}, "run_times": {"this_calculation": ["VASP, vdW-DF-cx single point, 2 runs (10 atoms): 55 s (100 k-points) and 63 s (3×3×3 k-mesh, spin-polarised, light settings) on 16 vCPUs.", "The learned potential PET-OMat, finite-difference Hessian to precondition DFT's relaxation (10 atoms): 9 s on 4 vCPUs (Intel Xeon).", "VASP, vdW-DF-cx relaxation (10 atoms, 3×3×3 k-mesh, 3 steps): 88 s on 16 vCPUs (Intel Xeon).", "VASP, vdW-DF-cx single point with band energies (10 atoms, 48 k-points, bands at 113 k-points): 83 s on 16 vCPUs (AMD EPYC).", "Together these used 78 vCPU-minutes."]}}